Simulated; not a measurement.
{"formula": "Sr3Ni2Zn2P4", "space_group": "P-3m1", "property": "magnetic ground state among collinear orders", "method": {"name": "r²SCAN", "program": "dft", "known_error": "On metals of V to Ni other than oxides and halides in our tests, it told rightly whether a magnet has a net moment or is an antiferromagnet in 82 of 96, made strong magnets' net moments 14% too large on average, and gave moments to 13 of 22 that have no magnetic order. Its competing phases and elements may have used any of our builds. Put on one zero, their energies agreed within 0.13 meV per atom in nine of ten, but about one magnetic run in fifty ended in another state."}, "notes": ["The moments are spins alone, and a site's is that within a sphere whose radius is about 0.4 of its atom's shortest bond.", "Moments that are too large can reverse the polarisation's sign, as they do in iron.", "In our tests r²SCAN made most magnetic metals' net moments too large, a few by over half. A weak moment can be several times too large, and even a large one may not be real."], "caution": "Some of these results are doubtful; see the notes after them.", "values": {"magnetic_order": "ferromagnetic", "kind_of_order_is_decided_in_this_method": false, "net_moment_μB_per_formula_unit": 0.31, "magnetisation_T": 0.016, "site_moments_μB": {"Ni": 0.13}, "spin_polarisation_at_fermi_level_percent": -37, "list_of_orders": [{"order": "parallel spins", "energy_meV_per_magnetic_atom": 0}, {"order": "spins opposed in none of the Ni–Ni pairs at 5.00 Å and all at 11.88 Å", "energy_meV_per_magnetic_atom": 0.0}, {"order": "spins opposed in all of the Ni–Ni pairs at 5.00 Å and none at 11.88 Å", "energy_meV_per_magnetic_atom": 0.9}, {"order": "spins opposed in all of the Ni–Ni pairs at 5.00 Å and all at 11.88 Å", "energy_meV_per_magnetic_atom": 1.1}]}, "structure": {"cell": {"a": 3.979, "c": 16.094}, "sites": [["Sr", "1a", 0, 0, 0], ["Sr", "2c", 0, 0, 0.2761], ["Ni", "2d", "1/3", "2/3", 0.138], ["Zn", "2d", "1/3", "2/3", 0.557], ["P", "2d", "1/3", "2/3", 0.3999], ["P", "2d", "1/3", "2/3", 0.8614]], "relaxed_in": "r²SCAN", "starting_structure": "a calculated one from the Alexandria database"}, "ground_state": {"method": "r²SCAN", "program": "dft", "energy_above_hull_meV_per_atom": 52}, "notes_on_the_results": {"notes": ["By their coarse meshes of k-points, the list's energies can be several meV off.", "The polarisation is averaged over about 0.1 eV, and is negative since it favours the minority spin.", "The magnetic order is undecided, since the lowest states are too close to rank with confidence. One of them has opposed spins and no net moment, and the values are for another. DFT often gives a metal weak moments that the real one lacks, so this one's may not be real.", "This is the lowest state found from ten collinear starts. The list's distances and energies, per Ni, are from rougher runs with fewer k-points, on the structure relaxed from parallel spins. With the full k-points, and relaxed only where that promised a gain, the best other state lies within 0.1 meV per Ni of it. The list leaves out the state without moments, which lies at +2.8."]}}